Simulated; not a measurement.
{"formula": "La2Co2AlC", "space_group": "Immm", "property": "magnetocrystalline anisotropy and orbital moments", "method": {"name": "r²SCAN with spin–orbit coupling, in the projected form, by second variation, summed by tetrahedra", "program": "dft", "known_error": "On 20 ferromagnetic metals in our tests, given their measured structures and orders, it had the measured easy direction for 16 and the anisotropy constant within a factor of two for 10, but another order can reverse its sign. r²SCAN has no unique form for spins that can tilt. On 60 random magnets with small cells, in the DFT code but with smearing, older PAW data and coarser k-meshes, the spin–orbit part in its multicollinear form, which we trust less, differed from the projected form's by a median of 21%, and had the other sign for 6. In the projected form, second variation came within 10% of self-consistent runs for 56 of the 58 of those that had both."}, "notes": ["The anisotropy is for 0 K, and includes the dipolar energy. We haven't tested the orbital moments against measurements."], "caution": "The crystal's structure or ground state is in some doubt; see the notes after the results.", "structure": {"cell": {"a": 4.216, "b": 6.024, "c": 9.065}, "sites": [["La", "4i", 0, 0, 0.3109], ["Co", "4g", 0, 0.2056, 0], ["Al", "2b", 0, 0.5, 0.5], ["C", "2d", 0.5, 0, 0.5]], "relaxed_in": "r²SCAN", "starting_structure": "a calculated one, made by putting other elements into a structure from the Materials Project or the Crystallography Open Database and relaxing it with the learned potential PET-OMat"}, "values": {"anisotropy_constant_MJ_per_m3": 0.14, "anisotropy_energy_meV_per_magnetic_atom": 0.049, "easy_axis": "b", "hard_axis": "a", "direction_is_clear_of_the_k_point_error": true, "orbital_moments_μB": {"spins along b": {"La": -0.005, "Co": 0.044}, "spins along c": {"La": -0.002, "Co": 0.039}}}, "ground_state": {"method": "r²SCAN", "program": "dft", "energy_above_hull_meV_per_atom": 0, "magnetic_order": "antiferromagnetic"}, "notes_on_the_results": {"notes": ["In the calculated order, spins are parallel out to 2.48 Å, and opposed in all of the Co–Co pairs at 3.55 Å and in all at 4.22 Å. The real crystal's pattern can be another.", "Spin–orbit coupling is added to the collinear state by second variation. In r²SCAN the spin moments within atomic spheres are Co ±0.76 μB.", "The easiest direction is b. Spins along c cost 0.049 meV per magnetic atom more, and along a, the hardest, 0.073. The barrier between the first two is K = 0.136 MJ/m³, to within about 0.006 from the k-points and how they are summed. The order has less symmetry than the crystal, and this is for the domain whose spins are reversed by the shortest step along [1 −1 1] and kept by that along [111].", "In meV per magnetic atom, the energy along c less that along b is made of +0.046 from spin–orbit coupling in second variation with smearing, +0.001 from removing the smearing and +0.002 from the dipolar fields between the atoms (without a sample's shape). Half the change in each element's spin–orbit energy is La +0.046, Co +0.000, Al +0.000, C −0.002. That splits what two elements cause together equally between them, and would add up to the first part if second order were exact.", "Orbital moments are means over a site's atoms, projected on orthogonalised (Löwdin) atomic orbitals, in second variation, and positive where parallel to the atom's spin.", "The dipolar part is summed over the spin density of the run without spin–orbit coupling. It leaves out each atom's field on itself, taking an atom to be all the points that lie nearest to it.", "In its projected form, r²SCAN sees the spin density only along the direction that is being tested, so a tilt of the spins away from that direction has no exchange field.", "The finest k-mesh has 1,400 points. The directions' energies are summed on it by tetrahedra, which have no smearing but converge more slowly with the k-mesh. The density, the spin and orbital moments and the elements' shares have a Gaussian smearing of 0.1 eV. The PAW data and the cutoff, of 561 eV, are the defaults of the DFT code.", "The remaining notes are on the crystal's structure and ground state.", "DFT often gives a metal weak moments that the real one lacks, so this one's may not be real."]}, "run_times": {"this_property": ["r²SCAN single point (12 atoms, 175 k-points, spin-polarised): 55 s on 4 vCPUs (Intel Xeon).", "NumPy and SciPy, dipolar sum over the spin density: 8 s on 4 vCPUs (Intel Xeon).", "r²SCAN single point with force-theorem magnetic anisotropy, continued from the converged state (12 atoms, 175 k-points, 1,400-point k-mesh for the non-self-consistent bands, spin-polarised): 14 min on 4 vCPUs (Intel Xeon).", "Together these used 59 vCPU-minutes."]}}